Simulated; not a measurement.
{"formula": "Mn2Co2RhIrAl2", "space_group": "P-4m2", "property": "relaxed structure and formation energy", "method": {"name": "r²SCAN", "program": "dft", "known_error": "On magnetic metals in our tests, it missed measured formation enthalpies by 0.08 eV per atom and volumes by 2% on average. Its competing phases and elements may have used any of our builds. Put on one zero, their energies agreed within 0.13 meV per atom in nine of ten, but about one magnetic run in fifty ended in another state."}, "notes": ["A learned potential took the relaxation's first steps, and DFT finished it. No distortion of lower symmetry was looked for, except any that an order of spins or orbitals brings, so the crystal may be unstable against one.", "The values with spin–orbit coupling rest on a further run, with no atom moved and the spins started along c. All the others leave it out.", "The hull is built from a list of measured and predicted phases of these elements, in the same method. Most of those were relaxed by a learned potential and then loosely by DFT, which in a few left the potential's cell as it was.", "In our tests the cohesive energies of 22 transition metals missed by 0.4 eV per atom on average, and a compound carries its elements' errors in proportion.", "The states at the Fermi level are averaged over about 0.1 eV.", "A label such as Co1 counts that element's sites, in the structure's order.", "Our list of phases has no other structure of this formula, so none was compared.", "r²SCAN puts the magnetic metals Cr, Fe and Co too low in energy beside many of their compounds, so one that has been made can seem unstable, most of all where that element is among its competing phases. In our tests, the formation energies of CoSb, Co₂P, Zr₂Co, HfCo₂, FeGe, FeSi and Cr₃Si lay about 0.1 to 0.2 eV per atom above measured ones, but those of Pt's alloys with Cr or Fe (CrPt₃, FePt, FePt₃ and Fe₃Pt) lay about as far below.", "r²SCAN can give a metal moments that are too large, or that the real one lacks, and can choose the wrong order."], "structure": {"cell": {"a": 4.152, "c": 5.868}, "sites": [["Mn", "2g", 0, 0.5, 0.2502], ["Co", "1a", 0, 0, 0], ["Co", "1c", 0.5, 0.5, 0.5], ["Rh", "1b", 0.5, 0.5, 0], ["Ir", "1d", 0, 0, 0.5], ["Al", "2g", 0, 0.5, 0.7524]], "relaxed_in": "r²SCAN", "before_relaxation": {"source": "a calculated one from the Open Quantum Materials Database", "space_group": "P-4m2", "cell": {"a": 4.163, "c": 5.879}, "sites": [["Mn", "2g", 0, 0.5, 0.2499], ["Co", "1a", 0, 0, 0], ["Co", "1c", 0.5, 0.5, 0.5], ["Rh", "1b", 0.5, 0.5, 0], ["Ir", "1d", 0, 0, 0.5], ["Al", "2g", 0, 0.5, 0.7522]]}}, "values": {"formation_energy_eV_per_atom": -0.574, "energy_above_hull_meV_per_atom": 74, "cohesive_energy_eV_per_atom": 5.03, "band_gap_eV": 0.0, "states_at_fermi_level_per_eV_per_atom": 0.46, "unenhanced_sommerfeld_coefficient_mJ_per_K2_per_mol_of_atoms": 1.1, "density_g_per_cm3": 9.47, "volume_Å3_per_atom": 12.65, "magnetic_order": "ferromagnetic", "kind_of_order_is_decided_in_this_method": true, "net_moment_μB_per_formula_unit": 8.44, "formation_energy_with_spin_orbit_eV_per_atom": -0.571, "band_gap_with_spin_orbit_eV": 0.0, "states_at_fermi_level_with_spin_orbit_per_eV_per_atom": 0.44, "dimensions_of_bonding": 3, "is_polar": false, "nearest_neighbours_Å": {"Co–Al": 2.53, "Rh–Al": 2.53, "Mn–Co": 2.54, "Mn–Ir": 2.54}, "neighbours": {"Mn": "4 Co at 2.54 Å, 2 Ir at 2.54 Å, 2 Rh at 2.54 Å and 6 Al (1 at 2.92, 4 at 2.94 and 1 at 2.95 Å)", "Co1": "4 Al at 2.53 Å, 4 Mn at 2.54 Å, 2 Ir at 2.93 Å and 4 Rh at 2.94 Å", "Co2": "4 Mn at 2.54 Å, 4 Al at 2.55 Å, 2 Rh at 2.93 Å and 4 Ir at 2.94 Å", "Rh": "4 Al at 2.53 Å, 4 Mn at 2.54 Å and 6 Co (2 at 2.93 and 4 at 2.94 Å)", "Ir": "4 Mn at 2.54 Å, 4 Al at 2.55 Å and 6 Co (2 at 2.93 and 4 at 2.94 Å)", "Al": "4 Co (2 at 2.53 and 2 at 2.55 Å), 2 Rh at 2.53 Å, 2 Ir at 2.55 Å and 6 Mn (1 at 2.92, 4 at 2.94 and 1 at 2.95 Å)"}, "lowest_mixture_of_other_formulas": [{"formula": "RhIrAl2", "space_group": "Fm-3m", "share_of_atoms": 0.5, "formation_energy_eV_per_atom": -1.107, "structure_is_from": "the Materials Project"}, {"formula": "MnCo2", "space_group": "Cmmm", "share_of_atoms": 0.25, "formation_energy_eV_per_atom": -0.151, "structure_is_from": "our own calculations"}, {"formula": "Mn2Co", "space_group": "I4/mmm", "share_of_atoms": 0.25, "formation_energy_eV_per_atom": -0.227, "structure_is_from": "our own calculations"}], "energy_above_that_mixture_meV_per_atom": 74}, "notes_on_the_results": {"notes": ["The formation energy is relative to antiferromagnetic δ-Mn (lower in r²SCAN than its usual form), ferromagnetic fcc Co (lower in r²SCAN than its usual form), fcc Rh, fcc Ir and fcc Al."]}, "run_times": {"relaxation_and_ground_state": ["The learned potential PET-OMat, first guess at the structure, which DFT may not use (8 atoms): 7 s on 4 vCPUs (AMD EPYC).", "r²SCAN single point, 9 runs (8 atoms, spin-polarised): from 10 s (96 k-points) to 25 s (864 k-points) on 4 vCPUs (AMD EPYC), summing to 2.8 min.", "r²SCAN single point, 9 runs (spin-polarised): from 17 s (8 atoms, 840 k-points) to 68 s (16 atoms, 539 k-points) on 16 vCPUs (AMD EPYC), summing to 5.0 min.", "r²SCAN relaxation, 4 runs (spin-polarised): from 12 s (8 atoms, 392 k-points, 5 steps) to 98 s (16 atoms, 200 k-points, 6 steps) on 16 vCPUs, summing to 2.6 min.", "r²SCAN single point with band energies (8 atoms, 864 k-points, bands at 207 k-points, spin-polarised): 22 s on 16 vCPUs (AMD EPYC).", "r²SCAN single point with density of states (8 atoms, 245 k-points, 1,960-point k-mesh for the density of states, spin-polarised): 22 s on 16 vCPUs (AMD EPYC).", "r²SCAN+SOC single point with density of states (8 atoms, 245 k-points, 1,960-point k-mesh for the density of states): 32 s on 16 vCPUs (AMD EPYC).", "Together these used 2.6 vCPU-hours."]}}